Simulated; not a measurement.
{"step": "Mo((CH3)3CN)2(N(CH3)2)2* + O* → Mo(CH3C(CH2)(CH3)N)((CH3)3CN)(N(CH3)2)2* + OH*", "covered_by": "O*, 16 in the cell, or 9.1 a nm²", "face": "Mo(110)", "about": "Part of a network of reactions for the thermal atomic layer deposition of Mo on itself. The slab was cut from the crystal at rev-vdW-DF2's lattice (a = 3.149 Å), and is 6.7 Å thick, with its lowest 50% of atoms held. In rev-vdW-DF2's tests of this slab with Cl, CO and an adatom, a finer k-mesh than the energies' moved an energy of adsorption by up to 0.03 eV (1.5%), a wider cell (where the site was the same) by 0.02 eV (0.8%), and more held layers by 0.02 eV (0.9%), where the percentages are of those energies' mean size. ", "method": "Plane-wave PAW DFT in our DFT code. rev-vdW-DF2 made the structures and vibrations, from starts that learned potentials proposed, and r²SCAN+rVV10, optB88-vdW and RPBE are single points on those structures. optB88-vdW is close kin to rev-vdW-DF2, so their agreement shows little. RPBE has no dispersion, so it binds large fragments too weakly, to the slab and to each other. A star marks what is adsorbed. Energies are electronic, with no zero-point energy unless they say so. PET-MAD ran with D3 dispersion. The slab is Mo100, with its lowest 50 atoms held, in a cell of 1.75 nm² by 27.5 Å, with a dipole correction. Its k-mesh is 2×2 shifted for structures and 3×3 for energies, which are extrapolated from a Gaussian smearing of 0.2 eV. Each energy had a search for lower electronic states. rev-vdW-DF2's also tested for a magnet, and the other methods have spin only where it found one. In a bond or a structure the slab's atoms are marked (s) and the layer's (l), and z is from the slab's highest atom under the layer alone. Atoms count as bonded within 1.22 times the sum of their covalent radii plus 0.1 Å, and hollows of different stacking aren't told apart. Wavenumbers are with the slab held still, so by the reduced mass the stretch of a bond to one of its atoms is too low, by up to about half where that atom is much the lighter. The layer is held still too, so the stretch of a heavy atom's bond to one of its light atoms can be several times too low. The layer's copies are spectators, and whatever the equation names is added to them. Every structure has that same count, which stay whole on the slab but are arranged anew, and its energy is taken against the layer alone, as its own search arranged it, which needn't be the lowest way. What is added can squeeze the spectators into the rest of a small cell, which can cost more than on a wide face at this coverage. Only a metal atom that is added, bare or in a complex, may bond to spectators, and not if one of its ligands is their like. Any other bond to one counts as another species, and so as another step. Whether such a layer would form, or last at a process's temperature, isn't tested here. Each reactant and product is at its lowest found, in a cell of its own with the whole layer. But Mo((CH3)3CN)2(N(CH3)2)2* was sought by landing the free molecule, so a lower form may lie behind a barrier. A path may pass through such a form, and the values still count from the given one.", "the_layer_alone_in_rev-vdW-DF2": {"copies_by_their_bonds": {"O to 3 Mo": 15, "O to 4 Mo": 1}}, "search": "The learned potential PET-MAD began 18 scans and 40 guesses with the bonds half made, tried tops in 64 further arrangements of the spectators, and refined the lowest. A further search put DFT's top on the clean face among the spectators. DFT tried only the lowest few paths, and a lower one may exist. Moves between sites, of the spectators too, are taken to be faster than the step.", "known_errors": ["Against 15 barriers of small molecules on Ru, Rh, Ir and NiAl, derived from measurements (three are those of functionals that match molecular beams, one of them RPBE), the mean absolute error was 0.41 eV (46% of the mean size) in rev-vdW-DF2, 0.50 (55%) in r²SCAN+rVV10, 0.35 (39%) in optB88-vdW and 0.16 (18%) in RPBE. On average rev-vdW-DF2 put the 7 from the gas 0.56 eV (77%) too low, the 5 splittings on the surface 0.29 eV (31%) too low and the 3 recombinations 0.28 eV (22%) too high. In rev-vdW-DF2, 29 differences between them of over 0.2 eV (0.87 on average) were 58% off, and 86% had the right sign. So rev-vdW-DF2 missed our pass mark (0.2 eV and 25%, with differences under 50% off and 85% right in sign). RPBE met it. Trends between faces are barely tested. No measured case had a halogen, a precursor or a large ligand, or was on Mo or a silicide.", "In all 26 whole reactions that were checked against tabulated enthalpies (of metal halides, carbonyls and RuO₄), all four methods put the way from the gaseous precursor to the film too far uphill, by a mean 1.6 to 1.9 eV a molecule (47% to 57% of the mean size). Their spread doesn't show this error, and how it's shared among the steps is unknown.", "That check is of clean faces. Among spectators only two values were checked, water's binding among O on Ru and CO's barrier to burning among O on Rh (with 0.44 of a layer, against the measured 0.5), and the mean absolute error was 0.18 eV (20% of the mean size) in rev-vdW-DF2, 0.33 (37%) in r²SCAN+rVV10, 0.18 (21%) in optB88-vdW and 0.27 (30%) in RPBE. These are too few for a pass.", "A lower arrangement may exist. A fragment that is no step's reactant has seldom had such a start.", "Of 161 random states and tops on covered faces, a search twice as long from another seed found one lower by over 0.1 eV for 29 (18%), by 1.12 eV at most, and only a higher one for 25. It found one for 1 of the 2 that had none.", "In 14 random cases with no spin in the narrower cells, VASP's r²SCAN+rVV10 gave the saddles' heights over their two ends within 0.008 eV of this program's on average (1.0% of their mean size), and 0.04 eV at worst."], "outcome": "The top is a saddle that was converged on DFT's forces, with a negative curvature along its mode. DFT relaxations from its two sides gave the structures before and after it. Those could stop at 0.05 eV/Å, so either may be a shelf and no true minimum.", "top_above_the_reactants_eV": {"covered": {"rev-vdW-DF2": 1.74, "r²SCAN+rVV10": 1.87, "optB88-vdW": 1.77, "RPBE": 1.53, "range": "0.34 eV, 20% of their mean size (0.13 eV without RPBE)"}, "clean": {"rev-vdW-DF2": 1.59, "r²SCAN+rVV10": 1.66, "optB88-vdW": 1.64, "RPBE": 1.47}}, "rise_of_the_top_from_the_clean_face_eV": {"rev-vdW-DF2": 2.35, "r²SCAN+rVV10": 2.43, "optB88-vdW": 2.29, "RPBE": 2.92, "range": "0.63 eV, 25% of their mean size (0.14 eV without RPBE)", "signs": "agree"}, "rates": {"about": "By transition-state theory, at kT/h over the highest in free energy of the top and the two sides, with no tunnelling, diffusion or count of equivalent paths. Where two fragments meet, a constant is per site, and is to be multiplied by both coverages. The adsorbate's atoms vibrate harmonically on a rigid slab, with imaginary modes and those under 50 cm⁻¹ raised to that, which understates the entropy of what is loosely bound. They leave out the layer's own vibrations and the entropy of its arrangements. The products apart have no energy here, so no rise to them is counted.", "°C": [200, 300, 400], "forward": {"rev-vdW-DF2_zero_point_change_to_the_top_eV": -0.14, "rev-vdW-DF2_prefactor_over_the_top_at_300_°C_per_s": "9.6e+12", "log10_rate_constant_per_s": {"rev-vdW-DF2": [-4.1, -1.1, 1.0], "r²SCAN+rVV10": [-5.5, -2.2, 0.1], "optB88-vdW": [-4.4, -1.3, 0.9], "RPBE": [-1.9, 0.7, 2.6], "range": [3.6, 2.9, 2.5], "range_without_RPBE": [1.4, 1.1, 0.9]}}}, "in_rev-vdW-DF2": {"apart": {"Mo((CH3)3CN)2(N(CH3)2)2*": "Mo to 4 Mo; N to 1 Mo (×4); C to 1 Mo", "O*": "O to 3 Mo"}, "along_the_path": {"before": {"eV_against_the_top_on_the_structures_mesh": -1.18, "parting_C16–H18_Å": 1.11, "forming_H18–O48_Å": 2.69, "bonded": "Mo to 4 Mo; N to 1 Mo (×3); O to 3 Mo"}, "top": {"eV_against_the_top_on_the_structures_mesh": 0.0, "parting_C16–H18_Å": 1.46, "forming_H18–O48_Å": 1.22, "bonded": "Mo to 4 Mo; N to 1 Mo (×3); C to 1 Mo; H to 1 Mo; O to 3 Mo"}, "after": {"eV_against_the_top_on_the_structures_mesh": -0.93, "parting_C16–H18_Å": 3.1, "forming_H18–O48_Å": 0.98, "bonded": "Mo to 4 Mo; N to 1 Mo (×3); C to 2 Mo; H to 1 Mo; O to 3 Mo"}}, "at_the_top": {"bonds_to_the_slab_Å": {"Mo1–Mo(s)": [2.74, 2.78, 2.81, 3.14], "N15–Mo(s)": [2.0], "C16–Mo(s)": [2.42], "H18–Mo(s)": [1.98], "N29–Mo(s)": [2.01], "N34–Mo(s)": [2.13], "O48–Mo(s)": [2.04, 2.13, 2.18]}, "own_bonds_Å": {"C2–C6": 1.54, "C6–C7": 1.53, "C6–C11": 1.54, "Mo1–N15": 2.01, "C6–N15": 1.51, "C16–C20": 1.55, "C20–C21": 1.54, "C20–C25": 1.53, "Mo1–N29": 2.0, "C20–N29": 1.5, "Mo1–N34": 2.51, "C30–N34": 1.47, "N34–C35": 1.48, "Mo1–N43": 1.99, "C39–N43": 1.46, "N43–C44": 1.45, "H18–O48": 1.22}, "bader_charge_e": -1.64, "bader_charges_e": {"Mo1": 1.36, "C2": 0.03, "C6": 0.31, "C7": 0.02, "C11": 0.02, "N15": -1.07, "C16": -0.4, "C20": 0.34, "C21": 0.01, "C25": 0.02, "N29": -1.11, "C30": 0.31, "N34": -1.07, "C35": 0.29, "C39": 0.34, "N43": -1.04, "C44": 0.33, "O48": -1.05}, "work_function_eV": {"the_layer_alone": 5.62, "with_it": 4.55}, "wavenumbers_cm-1": "1312i 55 73 76 92 116 128 132 144 149 160 167 183 186 195 208 219 220 227 232 237 247 261 265 271 278 284 293 297 309 318 328 332 354 367 380 385 396 404 423 428 438 453 474 503 507 526 530 536 549 576 605 679 782 794 857 888 892 897 912 912 918 925 938 961 987 991 996 1006 1018 1031 1043 1050 1086 1092 1095 1110 1124 1134 1158 1176 1178 1191 1192 1194 1214 1324 1341 1344 1347 1367 1370 1374 1383 1386 1400 1401 1410 1413 1418 1424 1426 1428 1432 1435 1441 1444 1446 1451 1455 1459 1464 1474 1486 1607 2811 2834 2883 2894 2900 2923 2931 2935 2948 2954 2955 2960 2960 2973 2978 2988 3006 3022 3025 3040 3044 3054 3054 3064 3071 3073 3100 3105 3130", "to_the_nearest_spectators_Å": ["H10–O(l) 2.06", "H24–O(l) 2.07", "H13–O(l) 2.11"], "structure_Å": "Mo1 0.00 0.00 2.17; C2 1.93 -1.15 4.78; H3 2.42 -1.79 5.53; H4 0.86 -1.34 4.83; H5 2.13 -0.12 5.05; C6 2.56 -1.49 3.41; C7 2.82 -2.99 3.33; H8 1.90 -3.59 3.24; H9 3.35 -3.32 4.24; H10 3.46 -3.23 2.49; C11 3.92 -0.78 3.41; H12 4.40 -0.98 4.38; H13 4.59 -1.15 2.64; H14 3.82 0.31 3.31; N15 1.71 -1.07 2.22; C16 -1.99 -3.88 2.05; H17 -0.95 -4.22 1.83; H18 -3.33 -4.34 1.69; H19 -2.24 -4.67 2.81; C20 -1.88 -2.54 2.82; C21 -3.23 -2.22 3.48; H22 -3.14 -1.38 4.18; H23 -3.55 -3.10 4.05; H24 -4.02 -1.99 2.75; C25 -0.90 -2.78 3.98; H26 -0.88 -1.89 4.63; H27 0.11 -3.00 3.61; H28 -1.24 -3.62 4.59; N29 -1.34 -1.47 1.93; C30 -3.18 0.97 2.86; H31 -3.52 0.03 2.42; H32 -2.93 0.78 3.92; H33 -4.01 1.69 2.84; N34 -2.01 1.50 2.15; C35 -1.73 2.82 2.74; H36 -1.77 2.76 3.84; H37 -2.50 3.56 2.47; H38 -0.74 3.20 2.46; C39 1.75 2.11 3.70; H40 1.43 3.17 3.74; H41 2.42 2.00 2.84; H42 2.32 1.91 4.62; N43 0.60 1.23 3.61; C44 -0.16 1.24 4.85; H45 -0.41 2.27 5.17; H46 -1.09 0.66 4.77; H47 0.43 0.79 5.67; O48 -4.38 -4.70 1.19; Mo(s) -1.88 1.33 0.03; Mo(s) -1.18 -1.24 -0.06; Mo(s) 0.72 1.44 -0.09; Mo(s) 1.65 -1.03 0.23; Mo(s) -2.92 -3.84 -0.18; Mo(s) -4.76 -6.35 -0.11; Mo(s) -5.67 -3.79 -0.09; O(l) 3.75 -4.63 1.00; O(l) -5.18 -2.11 1.04; O(l) 5.62 -2.02 1.02"}}, "notes": ["Some of the clean face's values are from a cell of another width."], "run_times": ["a search for a fragment's layers with the learned potential PET-MAD (137 atoms): 3,365 s on 16 vCPUs (AMD EPYC).", "anneals by molecular dynamics, and relaxations with a learned potential, and not DFT (116 atoms): 121 s on one shared H100.", "relaxations with a learned potential, and not DFT (116 atoms): 2 s on one shared H100.", "rev-vdW-DF2 relaxation of a slab in our DFT code, 4 runs (116 atoms): 97 to 156 s each on 16 vCPUs (AMD EPYC).", "rev-vdW-DF2 single point on a slab in our DFT code, with a search for lower electronic states, 2 runs (116 atoms): 69 to 389 s each on 16 vCPUs (AMD EPYC).", "a search for a fragment's poses with the learned potential PET-MAD (147 atoms): 1,526 s on 16 vCPUs (AMD EPYC).", "a search for a step's saddles with the learned potential PET-MAD, 3 runs (148 to 164 atoms): 500 to 2,980 s each on 16 vCPUs (AMD EPYC).", "a search for a fragment's poses among spectators with the learned potential PET-MAD (163 atoms): 1,954 s on 16 vCPUs (AMD EPYC).", "rev-vdW-DF2 search for a saddle and its ends in our DFT code, with the learned potential PET-MAD choosing the steps, 3 runs (164 atoms): 1,373 to 3,426 s each on 16 vCPUs (AMD EPYC, Intel Xeon).", "a run of our DFT code that needed more memory, 2 runs (116 to 164 atoms): 295 to 584 s each on 16 vCPUs (AMD EPYC, Intel Xeon).", "rev-vdW-DF2 single point on a slab in our DFT code, with a search for lower electronic states, 2 runs (116 to 164 atoms): 346 to 369 s each on 32 vCPUs (AMD EPYC).", "r²SCAN+rVV10 single point on a slab in our DFT code, with a search for lower electronic states, 2 runs (116 to 164 atoms): 479 to 1,952 s each on 16 vCPUs (AMD EPYC, Intel Xeon).", "optB88-vdW single point on a slab in our DFT code, with a search for lower electronic states, 2 runs (116 to 164 atoms): 127 to 168 s each on 16 vCPUs (AMD EPYC).", "RPBE single point on a slab in our DFT code, with a search for lower electronic states, 2 runs (116 to 164 atoms): 114 to 166 s each on 16 vCPUs (AMD EPYC, Intel Xeon).", "rev-vdW-DF2 force constants of an adsorbate by finite differences in our DFT code, 8 runs (164 atoms): 1,644 to 7,656 s each on 16 vCPUs (AMD EPYC, Intel Xeon)."]}